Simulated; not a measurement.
{"formula": "Sr8NiPd2", "space_group": "C2/m", "property": "plasma frequency and Fermi velocity", "method": {"name": "r²SCAN+rVV10", "program": "The DFT code and BoltzTraP2 26.3.1", "known_error": "In our tests on 28 metals, its plasma frequencies missed the measured ones by 13% in the median and were mostly too high, most of all in the magnets Fe and FeSn, at 1.7 and 2.6 times the measured."}, "notes": ["BoltzTraP2 interpolated the bands from 922 irreducible k-points. The sums over the Fermi surface are at 300 K, without spin–orbit coupling. The plasma frequency is Drude's, unscreened. All electrons are taken to have one mean free path λ, which isn't calculated. Correlations that make electrons heavier are left out.", "These are the figures of the magnetic order that is given, and can change much with that order."], "caution": "The crystal's structure or ground state is in some doubt; see the notes after the results.", "values": {"plasma_frequency_eV": 1.89, "rms_fermi_velocity_1e5_m_per_s": 3.14, "resistivity_times_mean_free_path_1e-16_ohm_m2": 47.0, "lowest_plasma_frequency_eV": 1.58, "highest_plasma_frequency_eV": 2.26, "resistivity_times_mean_free_path_along_best_axis_1e-16_ohm_m2": 35.8, "resistivity_times_mean_free_path_along_worst_axis_1e-16_ohm_m2": 60.3, "spin_polarisation_of_current_percent": -16}, "structure": {"cell": {"a": 14.24, "b": 7.874, "c": 8.054, "beta": 89.67}, "sites": [["Sr", "4i", 0.1982, 0, 0.1159], ["Sr", "4i", 0.2881, 0, 0.6031], ["Sr", "8j", 0.0374, 0.2411, 0.7428], ["Ni", "2a", 0, 0, 0], ["Pd", "4i", 0.0959, 0, 0.4513]], "relaxed_in": "r²SCAN+rVV10", "starting_structure": "a calculated one from the Alexandria database"}, "ground_state": {"method": "r²SCAN+rVV10", "program": "dft", "energy_above_hull_meV_per_atom": 105, "magnetic_order": "ferromagnetic", "kind_of_order_is_decided_in_this_method": false}, "notes_on_the_results": {"notes": ["The plasma frequency is 2.26 eV at 10° from the normal to the bc plane, 1.77 along b and 1.58 at 10° from c, with a root mean square of 1.89.", "The resistivity times λ is 35.8 × 10⁻¹⁶ Ω m² at 8° from the normal to the bc plane, 51.6 along b and 60.3 at 8° from c, with a harmonic mean of 47.0.", "The mean plasma frequency is 1.23 eV for the majority spin and 1.44 eV for the minority spin, which add in squares. In these sums the two spins have 0.28 and 0.29 states per eV and atom, with root-mean-square velocities of 2.89 and 3.37 × 10⁵ m/s. With one relaxation time, the current's spin polarisation is 16%, in favour of the minority spin.", "The remaining notes are on the crystal's structure and ground state.", "The magnetic order is undecided, since no order with opposed spins was tried. DFT often gives a metal weak moments that the real one lacks, so this one's may not be real."]}, "run_times": {"this_property": ["r²SCAN+rVV10 single point with band energies, 8 runs (11 atoms, 200 k-points, spin-polarised): from 52 s (bands at 53 k-points) to 3.2 min (bands at 461 k-points) on 16 vCPUs, summing to 14 min.", "BoltzTraP2, band interpolation and Boltzmann transport, 4 runs (11 atoms): from 3 s (12 bands, 53 irreducible k-points) to 8 s (15 bands, 922 irreducible k-points) on 4 vCPUs (AMD EPYC), summing to 19 s.", "Together these used 3.9 vCPU-hours."]}}